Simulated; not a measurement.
{"formula": "C8H20BNaO4", "space_group": "P2_12_12", "property": "infrared spectrum", "method": {"name": "r²SCAN+rVV10, from the harmonic vibrations at Γ and the Born charges, with the response to a field in r²SCAN", "program": "dft", "known_error": "In our tests of r²SCAN on 200 measured infrared and Raman lines of 41 crystals, half of the frequencies were within 1.6% and nine in ten within 7%, soft ones worst, but no intensity was compared with a measurement."}, "notes": ["By symmetry, the optical modes are 50A, seen in Raman spectra alone; and 49B1 + 51B2 + 51B3, seen in both Raman and infrared spectra.", "Only a few kinds of bond are examined in naming a mode's motion, so it may also stretch others.", "The lines are at their harmonic, transverse frequencies. Stability away from Γ wasn't calculated. Intensities are areas, averaged over directions and for a mole of the formula as it's written. A relative one has the largest as 100, and is null where symmetry forbids the line. Brackets give the direction of the field that is absorbed. Only the main shares of the kinetic energy are given.", "Harmonic stretches of bonds to H lie several per cent above the real ones.", "The remaining notes are on the crystal's structure and ground state.", "The gap in r²SCAN+rVV10 is typically 20 to 30% too narrow, by our tests."], "caution": "Some of these results are doubtful; see the notes after them.", "values": {"infrared_active_lines": 151, "strongest_line_cm-1": 1011, "its_intensity_km_per_mol": 800, "total_intensity_km_per_mol": 5233, "highest_polar_longitudinal_frequency_cm-1": 3105, "lines": [{"frequency_cm-1": 20, "symmetry": "B2 (∥ b)", "relative_intensity": 0, "raman_active": true, "kinetic_energy": "C 38%, O 30%"}, {"frequency_cm-1": 31, "symmetry": "A", "relative_intensity": null, "raman_active": true, "kinetic_energy": "C 71%, H 20%", "motion": "turns C₈H₂₀BO₄ groups"}, {"frequency_cm-1": 37, "symmetry": "B2 (∥ b)", "relative_intensity": 0, "raman_active": true, "kinetic_energy": "C 60%, H 19%, O 17%", "motion": "turns C₈H₂₀BO₄ groups"}, {"frequency_cm-1": 43, "symmetry": "B2 (∥ b)", "relative_intensity": 0, "raman_active": true, "kinetic_energy": "C 53%, H 28%", "motion": "bends C₈H₂₀BO₄ groups"}, {"frequency_cm-1": 46, "symmetry": "A", "relative_intensity": null, "raman_active": true, "kinetic_energy": "C 37%, O 34%", "motion": "shifts C₈H₂₀BO₄ groups"}, {"frequency_cm-1": 53, "symmetry": "B3 (∥ a)", "relative_intensity": 0, "raman_active": true, "kinetic_energy": "C 59%, H 18%"}, {"frequency_cm-1": 58, "symmetry": "B3 (∥ a)", "relative_intensity": 0, "raman_active": true, "kinetic_energy": "C 41%, O 31%", "motion": "shifts C₈H₂₀BO₄ groups"}, {"frequency_cm-1": 60, "symmetry": "B1 (∥ c)", "relative_intensity": 0, "raman_active": true, "kinetic_energy": "C 66%, H 26%", "motion": "turns C₈H₂₀BO₄ groups"}, {"frequency_cm-1": 68, "symmetry": "B3 (∥ a)", "relative_intensity": 0, "raman_active": true, "kinetic_energy": "C 52%, H 25%"}, {"frequency_cm-1": 72, "symmetry": "B1 (∥ c)", "relative_intensity": 0, "raman_active": true, "kinetic_energy": "C 70%, H 29%", "motion": "bends C₈H₂₀BO₄ groups"}, {"frequency_cm-1": 80, "symmetry": "B2 (∥ b)", "relative_intensity": 0, "raman_active": true, "kinetic_energy": "C 60%, H 30%", "motion": "bends C₈H₂₀BO₄ groups"}, {"frequency_cm-1": 82, "symmetry": "B3 (∥ a)", "relative_intensity": 0, "raman_active": true, "kinetic_energy": "C 61%, H 27%", "motion": "bends C₈H₂₀BO₄ groups"}, {"frequency_cm-1": 88, "symmetry": "A", "relative_intensity": null, "raman_active": true, "kinetic_energy": "C 66%, H 29%", "motion": "bends C₈H₂₀BO₄ groups"}, {"frequency_cm-1": 102, "symmetry": "B1 (∥ c)", "relative_intensity": 0, "raman_active": true, "kinetic_energy": "C 43%, H 29%, O 28%", "motion": "bends C₈H₂₀BO₄ groups"}, {"frequency_cm-1": 106, "symmetry": "B3 (∥ a)", "relative_intensity": 0, "raman_active": true, "kinetic_energy": "C 60%, H 20%"}, {"frequency_cm-1": 109, "symmetry": "B2 (∥ b)", "relative_intensity": 0, "raman_active": true, "kinetic_energy": "C 50%, Na 27%"}, {"frequency_cm-1": 117, "symmetry": "A", "relative_intensity": null, "raman_active": true, "kinetic_energy": "C 49%, H 40%", "motion": "bends C₈H₂₀BO₄ groups"}, {"frequency_cm-1": 121, "symmetry": "A", "relative_intensity": null, "raman_active": true, "kinetic_energy": "C 56%, H 23%, O 21%", "motion": "bends C₈H₂₀BO₄ groups"}, {"frequency_cm-1": 122, "symmetry": "B1 (∥ c)", "relative_intensity": 0, "raman_active": true, "kinetic_energy": "C 46%, H 24%, O 20%", "motion": "bends C₈H₂₀BO₄ groups"}, {"frequency_cm-1": 125, "symmetry": "B2 (∥ b)", "relative_intensity": 0, "raman_active": true, "kinetic_energy": "C 48%, H 36%", "motion": "bends C₈H₂₀BO₄ groups"}, {"frequency_cm-1": 128, "symmetry": "B3 (∥ a)", "relative_intensity": 0, "raman_active": true, "kinetic_energy": "H 43%, C 36%, Na 19%", "motion": "bends C₈H₂₀BO₄ groups"}, {"frequency_cm-1": 133, "symmetry": "A", "relative_intensity": null, "raman_active": true, "kinetic_energy": "C 48%, H 23%, O 23%", "motion": "bends C₈H₂₀BO₄ groups"}, {"frequency_cm-1": 136, "symmetry": "B3 (∥ a)", "relative_intensity": 0, "raman_active": true, "kinetic_energy": "C 48%, H 32%, Na 19%", "motion": "bends C₈H₂₀BO₄ groups"}, {"frequency_cm-1": 138, "symmetry": "B1 (∥ c)", "relative_intensity": 0, "raman_active": true, "kinetic_energy": "C 52%, H 36%", "motion": "bends C₈H₂₀BO₄ groups"}, {"frequency_cm-1": 141, "symmetry": "B2 (∥ b)", "relative_intensity": 0, "raman_active": true, "kinetic_energy": "Na 38%, C 33%, H 28%"}, {"frequency_cm-1": 156, "symmetry": "B1 (∥ c)", "relative_intensity": 0, "raman_active": true, "kinetic_energy": "C 41%, H 30%, O 29%", "motion": "bends C₈H₂₀BO₄ groups"}, {"frequency_cm-1": 157, "symmetry": "B3 (∥ a)", "relative_intensity": 4, "raman_active": true, "kinetic_energy": "Na 54%, C 19%, H 19%"}, {"frequency_cm-1": 159, "symmetry": "A", "relative_intensity": null, "raman_active": true, "kinetic_energy": "C 42%, H 35%, O 22%", "motion": "bends C₈H₂₀BO₄ groups"}, {"frequency_cm-1": 163, "symmetry": "B2 (∥ b)", "relative_intensity": 0, "raman_active": true, "kinetic_energy": "Na 45%, C 25%, H 21%"}, {"frequency_cm-1": 166, "symmetry": "A", "relative_intensity": null, "raman_active": true, "kinetic_energy": "H 52%, C 34%", "motion": "bends C₈H₂₀BO₄ groups"}, {"frequency_cm-1": 171, "symmetry": "B1 (∥ c)", "relative_intensity": 0, "raman_active": true, "kinetic_energy": "H 54%, C 37%", "motion": "bends C₈H₂₀BO₄ groups"}, {"frequency_cm-1": 172, "symmetry": "B2 (∥ b)", "relative_intensity": 3, "raman_active": true, "kinetic_energy": "C 35%, H 30%, Na 27%", "motion": "bends C₈H₂₀BO₄ groups"}, {"frequency_cm-1": 177, "symmetry": "B3 (∥ a)", "relative_intensity": 0, "raman_active": true, "kinetic_energy": "Na 43%, C 28%, H 19%"}, {"frequency_cm-1": 236, "symmetry": "B3 (∥ a)", "relative_intensity": 0, "raman_active": true, "kinetic_energy": "O 42%, H 31%, C 23%", "motion": "bends C₈H₂₀BO₄ groups"}, {"frequency_cm-1": 241, "symmetry": "B2 (∥ b)", "relative_intensity": 0, "raman_active": true, "kinetic_energy": "O 46%, H 27%, C 22%", "motion": "bends C₈H₂₀BO₄ groups"}, {"frequency_cm-1": 243, "symmetry": "B2 (∥ b)", "relative_intensity": 0, "raman_active": true, "kinetic_energy": "O 44%, C 29%, H 22%", "motion": "bends C₈H₂₀BO₄ groups"}, {"frequency_cm-1": 244, "symmetry": "B3 (∥ a)", "relative_intensity": 0, "raman_active": true, "kinetic_energy": "O 49%, C 25%, H 22%", "motion": "bends C₈H₂₀BO₄ groups"}, {"frequency_cm-1": 265, "symmetry": "A", "relative_intensity": null, "raman_active": true, "kinetic_energy": "H 73%, C 18%", "motion": "bends C₈H₂₀BO₄ groups"}, {"frequency_cm-1": 266, "symmetry": "B1 (∥ c)", "relative_intensity": 0, "raman_active": true, "kinetic_energy": "H 71%, C 19%", "motion": "bends C₈H₂₀BO₄ groups"}, {"frequency_cm-1": 277, "symmetry": "B2 (∥ b)", "relative_intensity": 0, "raman_active": true, "kinetic_energy": "H 74%, C 16%", "motion": "bends C₈H₂₀BO₄ groups"}, {"frequency_cm-1": 277, "symmetry": "B3 (∥ a)", "relative_intensity": 0, "raman_active": true, "kinetic_energy": "H 71%, C 18%", "motion": "bends C₈H₂₀BO₄ groups"}, {"frequency_cm-1": 291, "symmetry": "B1 (∥ c)", "relative_intensity": 0, "raman_active": true, "kinetic_energy": "H 69%", "motion": "bends C₈H₂₀BO₄ groups"}, {"frequency_cm-1": 296, "symmetry": "B2 (∥ b)", "relative_intensity": 0, "raman_active": true, "kinetic_energy": "H 74%, O 15%", "motion": "bends C₈H₂₀BO₄ groups"}, {"frequency_cm-1": 297, "symmetry": "A", "relative_intensity": null, "raman_active": true, "kinetic_energy": "C 34%, Na 32%, H 30%", "motion": "bends C₈H₂₀BO₄ groups"}, {"frequency_cm-1": 300, "symmetry": "B1 (∥ c)", "relative_intensity": 3, "raman_active": true, "kinetic_energy": "H 33%, C 31%, Na 29%", "motion": "bends C₈H₂₀BO₄ groups"}, {"frequency_cm-1": 301, "symmetry": "A", "relative_intensity": null, "raman_active": true, "kinetic_energy": "H 76%", "motion": "bends C₈H₂₀BO₄ groups"}, {"frequency_cm-1": 302, "symmetry": "B3 (∥ a)", "relative_intensity": 0, "raman_active": true, "kinetic_energy": "H 79%", "motion": "bends C₈H₂₀BO₄ groups"}, {"frequency_cm-1": 324, "symmetry": "B1 (∥ c)", "relative_intensity": 0, "raman_active": true, "kinetic_energy": "C 68%, H 25%", "motion": "bends C₈H₂₀BO₄ groups"}, {"frequency_cm-1": 328, "symmetry": "A", "relative_intensity": null, "raman_active": true, "kinetic_energy": "C 67%, H 25%", "motion": "bends C₈H₂₀BO₄ groups"}, {"frequency_cm-1": 354, "symmetry": "B2 (∥ b)", "relative_intensity": 0, "raman_active": true, "kinetic_energy": "C 40%, O 32%, H 26%", "motion": "bends C₈H₂₀BO₄ groups"}, {"frequency_cm-1": 354, "symmetry": "B3 (∥ a)", "relative_intensity": 3, "raman_active": true, "kinetic_energy": "C 40%, O 32%, H 26%", "motion": "bends C₈H₂₀BO₄ groups"}, {"frequency_cm-1": 363, "symmetry": "B1 (∥ c)", "relative_intensity": 7, "raman_active": true, "kinetic_energy": "O 58%, Na 24%", "motion": "bends C₈H₂₀BO₄ groups"}, {"frequency_cm-1": 364, "symmetry": "A", "relative_intensity": null, "raman_active": true, "kinetic_energy": "O 62%, Na 20%", "motion": "bends C₈H₂₀BO₄ groups"}, {"frequency_cm-1": 371, "symmetry": "B2 (∥ b)", "relative_intensity": 3, "raman_active": true, "kinetic_energy": "C 38%, O 31%, H 29%", "motion": "bends C₈H₂₀BO₄ groups"}, {"frequency_cm-1": 373, "symmetry": "B3 (∥ a)", "relative_intensity": 0, "raman_active": true, "kinetic_energy": "C 37%, O 32%, H 29%", "motion": "bends C₈H₂₀BO₄ groups"}, {"frequency_cm-1": 379, "symmetry": "A", "relative_intensity": null, "raman_active": true, "kinetic_energy": "O 40%, C 27%, Na 24%", "motion": "bends C₈H₂₀BO₄ groups"}, {"frequency_cm-1": 384, "symmetry": "B1 (∥ c)", "relative_intensity": 4, "raman_active": true, "kinetic_energy": "O 42%, C 28%, Na 19%", "motion": "bends C₈H₂₀BO₄ groups"}, {"frequency_cm-1": 417, "symmetry": "A", "relative_intensity": null, "raman_active": true, "kinetic_energy": "O 42%, C 38%, H 20%", "motion": "bends C₈H₂₀BO₄ groups"}, {"frequency_cm-1": 419, "symmetry": "B1 (∥ c)", "relative_intensity": 0, "raman_active": true, "kinetic_energy": "O 42%, C 38%, H 20%", "motion": "bends C₈H₂₀BO₄ groups"}, {"frequency_cm-1": 521, "symmetry": "B1 (∥ c)", "relative_intensity": 0, "raman_active": true, "kinetic_energy": "O 38%, C 30%, H 23%", "motion": "bends C₈H₂₀BO₄ groups"}, {"frequency_cm-1": 522, "symmetry": "A", "relative_intensity": null, "raman_active": true, "kinetic_energy": "O 37%, C 30%, H 23%", "motion": "bends C₈H₂₀BO₄ groups"}, {"frequency_cm-1": 639, "symmetry": "B3 (∥ a)", "relative_intensity": 0, "raman_active": true, "kinetic_energy": "O 75%", "motion": "bends C₈H₂₀BO₄ groups"}, {"frequency_cm-1": 640, "symmetry": "B2 (∥ b)", "relative_intensity": 0, "raman_active": true, "kinetic_energy": "O 75%", "motion": "bends C₈H₂₀BO₄ groups"}, {"frequency_cm-1": 644, "symmetry": "B2 (∥ b)", "relative_intensity": 0, "raman_active": true, "kinetic_energy": "O 75%", "motion": "bends C₈H₂₀BO₄ groups"}, {"frequency_cm-1": 645, "symmetry": "B3 (∥ a)", "relative_intensity": 0, "raman_active": true, "kinetic_energy": "O 75%", "motion": "bends C₈H₂₀BO₄ groups"}, {"frequency_cm-1": 752, "symmetry": "B1 (∥ c)", "relative_intensity": 0, "raman_active": true, "kinetic_energy": "O 71%, H 21%", "motion": "stretches B–O symmetrically"}, {"frequency_cm-1": 753, "symmetry": "A", "relative_intensity": null, "raman_active": true, "kinetic_energy": "O 71%, H 21%", "motion": "stretches B–O symmetrically"}, {"frequency_cm-1": 806, "symmetry": "B2 (∥ b)", "relative_intensity": 0, "raman_active": true, "kinetic_energy": "H 92%", "motion": "bends C₈H₂₀BO₄ groups"}, {"frequency_cm-1": 806, "symmetry": "B3 (∥ a)", "relative_intensity": 0, "raman_active": true, "kinetic_energy": "H 92%", "motion": "bends C₈H₂₀BO₄ groups"}, {"frequency_cm-1": 808, "symmetry": "A", "relative_intensity": null, "raman_active": true, "kinetic_energy": "H 91%", "motion": "bends C₈H₂₀BO₄ groups"}, {"frequency_cm-1": 808, "symmetry": "B1 (∥ c)", "relative_intensity": 0, "raman_active": true, "kinetic_energy": "H 91%", "motion": "bends C₈H₂₀BO₄ groups"}, {"frequency_cm-1": 809, "symmetry": "A", "relative_intensity": null, "raman_active": true, "kinetic_energy": "H 92%", "motion": "bends C₈H₂₀BO₄ groups"}, {"frequency_cm-1": 810, "symmetry": "B1 (∥ c)", "relative_intensity": 0, "raman_active": true, "kinetic_energy": "H 92%", "motion": "bends C₈H₂₀BO₄ groups"}, {"frequency_cm-1": 810, "symmetry": "B3 (∥ a)", "relative_intensity": 0, "raman_active": true, "kinetic_energy": "H 91%", "motion": "bends C₈H₂₀BO₄ groups"}, {"frequency_cm-1": 811, "symmetry": "B2 (∥ b)", "relative_intensity": 0, "raman_active": true, "kinetic_energy": "H 91%", "motion": "bends C₈H₂₀BO₄ groups"}, {"frequency_cm-1": 875, "symmetry": "B3 (∥ a)", "relative_intensity": 7, "raman_active": true, "kinetic_energy": "H 36%, C 30%, B 25%"}, {"frequency_cm-1": 878, "symmetry": "B2 (∥ b)", "relative_intensity": 3, "raman_active": true, "kinetic_energy": "H 35%, C 32%, B 23%"}, {"frequency_cm-1": 880, "symmetry": "B3 (∥ a)", "relative_intensity": 0, "raman_active": true, "kinetic_energy": "H 37%, C 33%, B 20%"}, {"frequency_cm-1": 880, "symmetry": "B2 (∥ b)", "relative_intensity": 2, "raman_active": true, "kinetic_energy": "H 36%, C 32%, B 22%"}, {"frequency_cm-1": 932, "symmetry": "A", "relative_intensity": null, "raman_active": true, "kinetic_energy": "H 49%, C 31%", "motion": "bends C₈H₂₀BO₄ groups"}, {"frequency_cm-1": 934, "symmetry": "B1 (∥ c)", "relative_intensity": 2, "raman_active": true, "kinetic_energy": "H 48%, C 32%", "motion": "bends C₈H₂₀BO₄ groups"}, {"frequency_cm-1": 951, "symmetry": "A", "relative_intensity": null, "raman_active": true, "kinetic_energy": "C 41%, H 39%, O 20%"}, {"frequency_cm-1": 951, "symmetry": "B1 (∥ c)", "relative_intensity": 0, "raman_active": true, "kinetic_energy": "C 41%, H 38%, O 21%"}, {"frequency_cm-1": 1009, "symmetry": "B3 (∥ a)", "relative_intensity": 89, "raman_active": true, "kinetic_energy": "B 56%, O 21%", "motion": "stretches B–O antisymmetrically"}, {"frequency_cm-1": 1009, "symmetry": "B2 (∥ b)", "relative_intensity": 0, "raman_active": true, "kinetic_energy": "B 57%, O 20%", "motion": "stretches B–O antisymmetrically"}, {"frequency_cm-1": 1011, "symmetry": "B2 (∥ b)", "relative_intensity": 100, "raman_active": true, "kinetic_energy": "B 59%, O 20%", "motion": "stretches B–O antisymmetrically"}, {"frequency_cm-1": 1018, "symmetry": "A", "relative_intensity": null, "raman_active": true, "kinetic_energy": "B 53%, C 21%", "motion": "stretches B–O antisymmetrically"}, {"frequency_cm-1": 1019, "symmetry": "B1 (∥ c)", "relative_intensity": 31, "raman_active": true, "kinetic_energy": "B 54%, C 20%", "motion": "stretches B–O antisymmetrically"}, {"frequency_cm-1": 1032, "symmetry": "B3 (∥ a)", "relative_intensity": 0, "raman_active": true, "kinetic_energy": "B 51%, C 23%, H 17%", "motion": "stretches B–O antisymmetrically"}, {"frequency_cm-1": 1080, "symmetry": "B3 (∥ a)", "relative_intensity": 72, "raman_active": true, "kinetic_energy": "C 55%, O 29%, H 15%", "motion": "stretches C–O"}, {"frequency_cm-1": 1081, "symmetry": "B2 (∥ b)", "relative_intensity": 2, "raman_active": true, "kinetic_energy": "C 54%, O 28%, H 17%"}, {"frequency_cm-1": 1085, "symmetry": "B2 (∥ b)", "relative_intensity": 74, "raman_active": true, "kinetic_energy": "C 56%, O 28%, H 16%", "motion": "stretches C–O"}, {"frequency_cm-1": 1107, "symmetry": "B3 (∥ a)", "relative_intensity": 0, "raman_active": true, "kinetic_energy": "C 45%, H 25%, O 23%"}, {"frequency_cm-1": 1109, "symmetry": "B1 (∥ c)", "relative_intensity": 3, "raman_active": true, "kinetic_energy": "C 42%, O 33%, H 17%"}, {"frequency_cm-1": 1110, "symmetry": "A", "relative_intensity": null, "raman_active": true, "kinetic_energy": "C 43%, O 35%, H 16%"}, {"frequency_cm-1": 1114, "symmetry": "A", "relative_intensity": null, "raman_active": true, "kinetic_energy": "C 51%, H 38%"}, {"frequency_cm-1": 1114, "symmetry": "B1 (∥ c)", "relative_intensity": 0, "raman_active": true, "kinetic_energy": "C 52%, H 39%", "motion": "bends C₈H₂₀BO₄ groups"}, {"frequency_cm-1": 1122, "symmetry": "B3 (∥ a)", "relative_intensity": 7, "raman_active": true, "kinetic_energy": "C 52%, H 39%", "motion": "bends C₈H₂₀BO₄ groups"}, {"frequency_cm-1": 1124, "symmetry": "B2 (∥ b)", "relative_intensity": 0, "raman_active": true, "kinetic_energy": "C 52%, H 38%", "motion": "bends C₈H₂₀BO₄ groups"}, {"frequency_cm-1": 1124, "symmetry": "B2 (∥ b)", "relative_intensity": 14, "raman_active": true, "kinetic_energy": "C 51%, H 39%", "motion": "bends C₈H₂₀BO₄ groups"}, {"frequency_cm-1": 1136, "symmetry": "B3 (∥ a)", "relative_intensity": 1, "raman_active": true, "kinetic_energy": "C 47%, H 25%, O 25%"}, {"frequency_cm-1": 1159, "symmetry": "A", "relative_intensity": null, "raman_active": true, "kinetic_energy": "C 42%, H 29%, O 22%"}, {"frequency_cm-1": 1160, "symmetry": "B1 (∥ c)", "relative_intensity": 16, "raman_active": true, "kinetic_energy": "C 42%, H 26%, O 25%"}, {"frequency_cm-1": 1167, "symmetry": "B1 (∥ c)", "relative_intensity": 0, "raman_active": true, "kinetic_energy": "C 40%, O 34%, H 26%", "motion": "stretches C–O"}, {"frequency_cm-1": 1168, "symmetry": "A", "relative_intensity": null, "raman_active": true, "kinetic_energy": "C 40%, O 30%, H 30%"}, {"frequency_cm-1": 1175, "symmetry": "B3 (∥ a)", "relative_intensity": 1, "raman_active": true, "kinetic_energy": "H 59%, C 37%", "motion": "bends C₈H₂₀BO₄ groups"}, {"frequency_cm-1": 1175, "symmetry": "B2 (∥ b)", "relative_intensity": 0, "raman_active": true, "kinetic_energy": "H 59%, C 37%", "motion": "bends C₈H₂₀BO₄ groups"}, {"frequency_cm-1": 1178, "symmetry": "B1 (∥ c)", "relative_intensity": 0, "raman_active": true, "kinetic_energy": "H 46%, C 36%, O 18%", "motion": "bends C₈H₂₀BO₄ groups"}, {"frequency_cm-1": 1178, "symmetry": "A", "relative_intensity": null, "raman_active": true, "kinetic_energy": "H 44%, C 37%, O 20%", "motion": "bends C₈H₂₀BO₄ groups"}, {"frequency_cm-1": 1183, "symmetry": "B2 (∥ b)", "relative_intensity": 1, "raman_active": true, "kinetic_energy": "H 60%, C 37%", "motion": "bends C₈H₂₀BO₄ groups"}, {"frequency_cm-1": 1183, "symmetry": "B3 (∥ a)", "relative_intensity": 0, "raman_active": true, "kinetic_energy": "H 60%, C 37%", "motion": "bends C₈H₂₀BO₄ groups"}, {"frequency_cm-1": 1187, "symmetry": "B1 (∥ c)", "relative_intensity": 6, "raman_active": true, "kinetic_energy": "H 56%, C 36%", "motion": "bends C₈H₂₀BO₄ groups"}, {"frequency_cm-1": 1188, "symmetry": "A", "relative_intensity": null, "raman_active": true, "kinetic_energy": "H 54%, C 36%", "motion": "bends C₈H₂₀BO₄ groups"}, {"frequency_cm-1": 1290, "symmetry": "A", "relative_intensity": null, "raman_active": true, "kinetic_energy": "H 91%", "motion": "bends C₈H₂₀BO₄ groups"}, {"frequency_cm-1": 1291, "symmetry": "B1 (∥ c)", "relative_intensity": 0, "raman_active": true, "kinetic_energy": "H 91%", "motion": "bends C₈H₂₀BO₄ groups"}, {"frequency_cm-1": 1296, "symmetry": "B3 (∥ a)", "relative_intensity": 0, "raman_active": true, "kinetic_energy": "H 91%", "motion": "bends C₈H₂₀BO₄ groups"}, {"frequency_cm-1": 1297, "symmetry": "B2 (∥ b)", "relative_intensity": 0, "raman_active": true, "kinetic_energy": "H 91%", "motion": "bends C₈H₂₀BO₄ groups"}, {"frequency_cm-1": 1302, "symmetry": "A", "relative_intensity": null, "raman_active": true, "kinetic_energy": "H 91%", "motion": "bends C₈H₂₀BO₄ groups"}, {"frequency_cm-1": 1304, "symmetry": "B3 (∥ a)", "relative_intensity": 0, "raman_active": true, "kinetic_energy": "H 92%", "motion": "bends C₈H₂₀BO₄ groups"}, {"frequency_cm-1": 1304, "symmetry": "B1 (∥ c)", "relative_intensity": 0, "raman_active": true, "kinetic_energy": "H 91%", "motion": "bends C₈H₂₀BO₄ groups"}, {"frequency_cm-1": 1305, "symmetry": "B2 (∥ b)", "relative_intensity": 0, "raman_active": true, "kinetic_energy": "H 92%", "motion": "bends C₈H₂₀BO₄ groups"}, {"frequency_cm-1": 1369, "symmetry": "B3 (∥ a)", "relative_intensity": 0, "raman_active": true, "kinetic_energy": "H 80%, C 20%", "motion": "bends C₈H₂₀BO₄ groups"}, {"frequency_cm-1": 1370, "symmetry": "A", "relative_intensity": null, "raman_active": true, "kinetic_energy": "H 80%, C 20%", "motion": "bends C₈H₂₀BO₄ groups"}, {"frequency_cm-1": 1373, "symmetry": "B2 (∥ b)", "relative_intensity": 0, "raman_active": true, "kinetic_energy": "H 80%, C 20%", "motion": "bends C₈H₂₀BO₄ groups"}, {"frequency_cm-1": 1374, "symmetry": "B1 (∥ c)", "relative_intensity": 4, "raman_active": true, "kinetic_energy": "H 80%, C 20%", "motion": "bends C₈H₂₀BO₄ groups"}, {"frequency_cm-1": 1377, "symmetry": "B3 (∥ a)", "relative_intensity": 0, "raman_active": true, "kinetic_energy": "H 80%, C 19%", "motion": "bends C₈H₂₀BO₄ groups"}, {"frequency_cm-1": 1377, "symmetry": "B2 (∥ b)", "relative_intensity": 0, "raman_active": true, "kinetic_energy": "H 80%, C 19%", "motion": "bends C₈H₂₀BO₄ groups"}, {"frequency_cm-1": 1378, "symmetry": "B1 (∥ c)", "relative_intensity": 0, "raman_active": true, "kinetic_energy": "H 80%, C 19%", "motion": "bends C₈H₂₀BO₄ groups"}, {"frequency_cm-1": 1378, "symmetry": "A", "relative_intensity": null, "raman_active": true, "kinetic_energy": "H 80%, C 20%", "motion": "bends C₈H₂₀BO₄ groups"}, {"frequency_cm-1": 1394, "symmetry": "B2 (∥ b)", "relative_intensity": 0, "raman_active": true, "kinetic_energy": "H 71%, C 27%", "motion": "bends C₈H₂₀BO₄ groups"}, {"frequency_cm-1": 1395, "symmetry": "B1 (∥ c)", "relative_intensity": 3, "raman_active": true, "kinetic_energy": "H 72%, C 27%", "motion": "bends C₈H₂₀BO₄ groups"}, {"frequency_cm-1": 1395, "symmetry": "A", "relative_intensity": null, "raman_active": true, "kinetic_energy": "H 71%, C 28%", "motion": "bends C₈H₂₀BO₄ groups"}, {"frequency_cm-1": 1396, "symmetry": "B3 (∥ a)", "relative_intensity": 0, "raman_active": true, "kinetic_energy": "H 71%, C 27%", "motion": "bends C₈H₂₀BO₄ groups"}, {"frequency_cm-1": 1401, "symmetry": "B3 (∥ a)", "relative_intensity": 2, "raman_active": true, "kinetic_energy": "H 71%, C 27%", "motion": "bends C₈H₂₀BO₄ groups"}, {"frequency_cm-1": 1402, "symmetry": "A", "relative_intensity": null, "raman_active": true, "kinetic_energy": "H 73%, C 25%", "motion": "bends C₈H₂₀BO₄ groups"}, {"frequency_cm-1": 1406, "symmetry": "B1 (∥ c)", "relative_intensity": 0, "raman_active": true, "kinetic_energy": "H 72%, C 26%", "motion": "bends C₈H₂₀BO₄ groups"}, {"frequency_cm-1": 1406, "symmetry": "B2 (∥ b)", "relative_intensity": 4, "raman_active": true, "kinetic_energy": "H 73%, C 26%", "motion": "bends C₈H₂₀BO₄ groups"}, {"frequency_cm-1": 1463, "symmetry": "B3 (∥ a)", "relative_intensity": 0, "raman_active": true, "kinetic_energy": "H 97%", "motion": "bends C₈H₂₀BO₄ groups"}, {"frequency_cm-1": 1464, "symmetry": "A", "relative_intensity": null, "raman_active": true, "kinetic_energy": "H 97%", "motion": "bends C₈H₂₀BO₄ groups"}, {"frequency_cm-1": 1464, "symmetry": "B2 (∥ b)", "relative_intensity": 0, "raman_active": true, "kinetic_energy": "H 96%", "motion": "bends C₈H₂₀BO₄ groups"}, {"frequency_cm-1": 1465, "symmetry": "B3 (∥ a)", "relative_intensity": 3, "raman_active": true, "kinetic_energy": "H 97%", "motion": "bends C₈H₂₀BO₄ groups"}, {"frequency_cm-1": 1465, "symmetry": "B1 (∥ c)", "relative_intensity": 0, "raman_active": true, "kinetic_energy": "H 96%", "motion": "bends C₈H₂₀BO₄ groups"}, {"frequency_cm-1": 1466, "symmetry": "A", "relative_intensity": null, "raman_active": true, "kinetic_energy": "H 97%", "motion": "bends C₈H₂₀BO₄ groups"}, {"frequency_cm-1": 1473, "symmetry": "B1 (∥ c)", "relative_intensity": 0, "raman_active": true, "kinetic_energy": "H 97%", "motion": "bends C₈H₂₀BO₄ groups"}, {"frequency_cm-1": 1474, "symmetry": "B2 (∥ b)", "relative_intensity": 0, "raman_active": true, "kinetic_energy": "H 97%", "motion": "bends C₈H₂₀BO₄ groups"}, {"frequency_cm-1": 1478, "symmetry": "B2 (∥ b)", "relative_intensity": 2, "raman_active": true, "kinetic_energy": "H 96%", "motion": "bends C₈H₂₀BO₄ groups"}, {"frequency_cm-1": 1480, "symmetry": "B1 (∥ c)", "relative_intensity": 0, "raman_active": true, "kinetic_energy": "H 97%", "motion": "bends C₈H₂₀BO₄ groups"}, {"frequency_cm-1": 1480, "symmetry": "B3 (∥ a)", "relative_intensity": 0, "raman_active": true, "kinetic_energy": "H 96%", "motion": "bends C₈H₂₀BO₄ groups"}, {"frequency_cm-1": 1480, "symmetry": "A", "relative_intensity": null, "raman_active": true, "kinetic_energy": "H 97%", "motion": "bends C₈H₂₀BO₄ groups"}, {"frequency_cm-1": 1484, "symmetry": "B2 (∥ b)", "relative_intensity": 0, "raman_active": true, "kinetic_energy": "H 96%", "motion": "bends C₈H₂₀BO₄ groups"}, {"frequency_cm-1": 1484, "symmetry": "B1 (∥ c)", "relative_intensity": 0, "raman_active": true, "kinetic_energy": "H 96%", "motion": "bends C₈H₂₀BO₄ groups"}, {"frequency_cm-1": 1487, "symmetry": "B3 (∥ a)", "relative_intensity": 1, "raman_active": true, "kinetic_energy": "H 97%", "motion": "bends C₈H₂₀BO₄ groups"}, {"frequency_cm-1": 1487, "symmetry": "A", "relative_intensity": null, "raman_active": true, "kinetic_energy": "H 96%", "motion": "bends C₈H₂₀BO₄ groups"}, {"frequency_cm-1": 1505, "symmetry": "A", "relative_intensity": null, "raman_active": true, "kinetic_energy": "H 92%", "motion": "bends C₈H₂₀BO₄ groups"}, {"frequency_cm-1": 1505, "symmetry": "B3 (∥ a)", "relative_intensity": 0, "raman_active": true, "kinetic_energy": "H 92%", "motion": "bends C₈H₂₀BO₄ groups"}, {"frequency_cm-1": 1506, "symmetry": "B2 (∥ b)", "relative_intensity": 0, "raman_active": true, "kinetic_energy": "H 93%", "motion": "bends C₈H₂₀BO₄ groups"}, {"frequency_cm-1": 1507, "symmetry": "B1 (∥ c)", "relative_intensity": 0, "raman_active": true, "kinetic_energy": "H 92%", "motion": "bends C₈H₂₀BO₄ groups"}, {"frequency_cm-1": 1513, "symmetry": "B3 (∥ a)", "relative_intensity": 0, "raman_active": true, "kinetic_energy": "H 93%", "motion": "bends C₈H₂₀BO₄ groups"}, {"frequency_cm-1": 1516, "symmetry": "B2 (∥ b)", "relative_intensity": 0, "raman_active": true, "kinetic_energy": "H 93%", "motion": "bends C₈H₂₀BO₄ groups"}, {"frequency_cm-1": 1523, "symmetry": "A", "relative_intensity": null, "raman_active": true, "kinetic_energy": "H 93%", "motion": "bends C₈H₂₀BO₄ groups"}, {"frequency_cm-1": 1526, "symmetry": "B1 (∥ c)", "relative_intensity": 0, "raman_active": true, "kinetic_energy": "H 93%", "motion": "bends C₈H₂₀BO₄ groups"}, {"frequency_cm-1": 2949, "symmetry": "B3 (∥ a)", "relative_intensity": 17, "raman_active": true, "kinetic_energy": "H 95%", "motion": "stretches C–H symmetrically"}, {"frequency_cm-1": 2949, "symmetry": "B2 (∥ b)", "relative_intensity": 1, "raman_active": true, "kinetic_energy": "H 94%", "motion": "stretches C–H"}, {"frequency_cm-1": 2951, "symmetry": "A", "relative_intensity": null, "raman_active": true, "kinetic_energy": "H 95%", "motion": "stretches C–H symmetrically"}, {"frequency_cm-1": 2951, "symmetry": "B2 (∥ b)", "relative_intensity": 5, "raman_active": true, "kinetic_energy": "H 95%", "motion": "stretches C–H symmetrically"}, {"frequency_cm-1": 2951, "symmetry": "B3 (∥ a)", "relative_intensity": 5, "raman_active": true, "kinetic_energy": "H 95%", "motion": "stretches C–H symmetrically"}, {"frequency_cm-1": 2952, "symmetry": "B1 (∥ c)", "relative_intensity": 0, "raman_active": true, "kinetic_energy": "H 95%", "motion": "stretches C–H symmetrically"}, {"frequency_cm-1": 2953, "symmetry": "B1 (∥ c)", "relative_intensity": 30, "raman_active": true, "kinetic_energy": "H 95%", "motion": "stretches C–H symmetrically"}, {"frequency_cm-1": 2954, "symmetry": "A", "relative_intensity": null, "raman_active": true, "kinetic_energy": "H 95%", "motion": "stretches C–H symmetrically"}, {"frequency_cm-1": 2983, "symmetry": "A", "relative_intensity": null, "raman_active": true, "kinetic_energy": "H 91%", "motion": "stretches C–H antisymmetrically"}, {"frequency_cm-1": 2983, "symmetry": "B1 (∥ c)", "relative_intensity": 0, "raman_active": true, "kinetic_energy": "H 91%", "motion": "stretches C–H antisymmetrically"}, {"frequency_cm-1": 2983, "symmetry": "B2 (∥ b)", "relative_intensity": 7, "raman_active": true, "kinetic_energy": "H 91%", "motion": "stretches C–H antisymmetrically"}, {"frequency_cm-1": 2983, "symmetry": "B3 (∥ a)", "relative_intensity": 11, "raman_active": true, "kinetic_energy": "H 91%", "motion": "stretches C–H antisymmetrically"}, {"frequency_cm-1": 2986, "symmetry": "B2 (∥ b)", "relative_intensity": 12, "raman_active": true, "kinetic_energy": "H 91%", "motion": "stretches C–H antisymmetrically"}, {"frequency_cm-1": 2986, "symmetry": "B3 (∥ a)", "relative_intensity": 1, "raman_active": true, "kinetic_energy": "H 91%", "motion": "stretches C–H antisymmetrically"}, {"frequency_cm-1": 2987, "symmetry": "A", "relative_intensity": null, "raman_active": true, "kinetic_energy": "H 91%", "motion": "stretches C–H antisymmetrically"}, {"frequency_cm-1": 2988, "symmetry": "B1 (∥ c)", "relative_intensity": 5, "raman_active": true, "kinetic_energy": "H 91%", "motion": "stretches C–H antisymmetrically"}, {"frequency_cm-1": 3013, "symmetry": "A", "relative_intensity": null, "raman_active": true, "kinetic_energy": "H 97%", "motion": "stretches C–H symmetrically"}, {"frequency_cm-1": 3013, "symmetry": "B3 (∥ a)", "relative_intensity": 3, "raman_active": true, "kinetic_energy": "H 97%", "motion": "stretches C–H symmetrically"}, {"frequency_cm-1": 3013, "symmetry": "B1 (∥ c)", "relative_intensity": 7, "raman_active": true, "kinetic_energy": "H 97%", "motion": "stretches C–H symmetrically"}, {"frequency_cm-1": 3013, "symmetry": "B2 (∥ b)", "relative_intensity": 0, "raman_active": true, "kinetic_energy": "H 97%", "motion": "stretches C–H symmetrically"}, {"frequency_cm-1": 3017, "symmetry": "A", "relative_intensity": null, "raman_active": true, "kinetic_energy": "H 97%", "motion": "stretches C–H symmetrically"}, {"frequency_cm-1": 3017, "symmetry": "B3 (∥ a)", "relative_intensity": 0, "raman_active": true, "kinetic_energy": "H 97%", "motion": "stretches C–H symmetrically"}, {"frequency_cm-1": 3018, "symmetry": "B2 (∥ b)", "relative_intensity": 3, "raman_active": true, "kinetic_energy": "H 97%", "motion": "stretches C–H symmetrically"}, {"frequency_cm-1": 3018, "symmetry": "B1 (∥ c)", "relative_intensity": 2, "raman_active": true, "kinetic_energy": "H 97%", "motion": "stretches C–H symmetrically"}, {"frequency_cm-1": 3087, "symmetry": "B3 (∥ a)", "relative_intensity": 14, "raman_active": true, "kinetic_energy": "H 91%", "motion": "stretches C–H antisymmetrically"}, {"frequency_cm-1": 3087, "symmetry": "A", "relative_intensity": null, "raman_active": true, "kinetic_energy": "H 91%", "motion": "stretches C–H antisymmetrically"}, {"frequency_cm-1": 3087, "symmetry": "B2 (∥ b)", "relative_intensity": 0, "raman_active": true, "kinetic_energy": "H 91%", "motion": "stretches C–H antisymmetrically"}, {"frequency_cm-1": 3087, "symmetry": "B1 (∥ c)", "relative_intensity": 8, "raman_active": true, "kinetic_energy": "H 91%", "motion": "stretches C–H antisymmetrically"}, {"frequency_cm-1": 3088, "symmetry": "B3 (∥ a)", "relative_intensity": 0, "raman_active": true, "kinetic_energy": "H 91%", "motion": "stretches C–H antisymmetrically"}, {"frequency_cm-1": 3088, "symmetry": "A", "relative_intensity": null, "raman_active": true, "kinetic_energy": "H 91%", "motion": "stretches C–H antisymmetrically"}, {"frequency_cm-1": 3089, "symmetry": "B2 (∥ b)", "relative_intensity": 4, "raman_active": true, "kinetic_energy": "H 91%", "motion": "stretches C–H antisymmetrically"}, {"frequency_cm-1": 3089, "symmetry": "B1 (∥ c)", "relative_intensity": 3, "raman_active": true, "kinetic_energy": "H 91%", "motion": "stretches C–H antisymmetrically"}, {"frequency_cm-1": 3095, "symmetry": "B2 (∥ b)", "relative_intensity": 13, "raman_active": true, "kinetic_energy": "H 91%", "motion": "stretches C–H antisymmetrically"}, {"frequency_cm-1": 3096, "symmetry": "B1 (∥ c)", "relative_intensity": 0, "raman_active": true, "kinetic_energy": "H 91%", "motion": "stretches C–H antisymmetrically"}, {"frequency_cm-1": 3096, "symmetry": "A", "relative_intensity": null, "raman_active": true, "kinetic_energy": "H 91%", "motion": "stretches C–H antisymmetrically"}, {"frequency_cm-1": 3096, "symmetry": "B3 (∥ a)", "relative_intensity": 0, "raman_active": true, "kinetic_energy": "H 91%", "motion": "stretches C–H antisymmetrically"}, {"frequency_cm-1": 3104, "symmetry": "A", "relative_intensity": null, "raman_active": true, "kinetic_energy": "H 91%", "motion": "stretches C–H antisymmetrically"}, {"frequency_cm-1": 3104, "symmetry": "B3 (∥ a)", "relative_intensity": 7, "raman_active": true, "kinetic_energy": "H 91%", "motion": "stretches C–H antisymmetrically"}, {"frequency_cm-1": 3105, "symmetry": "B2 (∥ b)", "relative_intensity": 2, "raman_active": true, "kinetic_energy": "H 91%", "motion": "stretches C–H antisymmetrically"}, {"frequency_cm-1": 3105, "symmetry": "B1 (∥ c)", "relative_intensity": 2, "raman_active": true, "kinetic_energy": "H 91%", "motion": "stretches C–H antisymmetrically"}]}, "structure": {"cell": {"a": 7.314, "b": 14.923, "c": 5.731}, "sites": [["Na", "2a", 0, 0, 0.2377], ["H", "4c", 0.0425, 0.3021, 0.0833], ["H", "4c", 0.0773, 0.1865, 0.7308], ["H", "4c", 0.1181, 0.3743, 0.8584], ["H", "4c", 0.0826, 0.6292, 0.5438], ["H", "4c", 0.1166, 0.4533, 0.2463], ["H", "4c", 0.1252, 0.7376, 0.43], ["H", "4c", 0.2378, 0.1953, 0.341], ["H", "4c", 0.2301, 0.8724, 0.6429], ["H", "4c", 0.2683, 0.2927, 0.9747], ["H", "4c", 0.2537, 0.1163, 0.8349], ["B", "2a", 0, 0, 0.7371], ["C", "4c", 0.1596, 0.34, 0.0184], ["C", "4c", 0.1795, 0.1367, 0.6765], ["C", "4c", 0.1899, 0.6772, 0.4989], ["C", "4c", 0.227, 0.4069, 0.1969], ["O", "4c", 0.0923, 0.0617, 0.5759], ["O", "4c", 0.1251, 0.9549, 0.8992]], "relaxed_in": "r²SCAN+rVV10", "starting_structure": "a measured one from the Crystallography Open Database"}, "ground_state": {"method": "r²SCAN+rVV10", "program": "dft", "energy_above_hull_meV_per_atom": 108, "magnetic_order": "none"}, "notes_on_the_results": {"notes": ["The second strongest line, at 1009 cm⁻¹, is 89% as strong as the strongest, so a small error could make them change places.", "The Born charges, as means over directions and each element's atoms, are 1.05 for Na, −0.04 for H, 2.25 for B, 0.37 for C and −1.34 for O. A line's dipole needn't follow from the mean Born charges, since their principal values run from 1.68 to 2.61 for B, from −0.16 to 1.28 for C and from −2.22 to −0.83 for O.", "The polar mode at 20 cm⁻¹ is so soft that a small error in the forces would move it far.", "The lowest vibration at Γ, at 20 cm⁻¹, is too near zero to tell whether the crystal would distort.", "The remaining notes are on the crystal's structure and ground state.", "Its volume ends 7% smaller than in the measured structure from which it began. The calculation leaves out thermal and zero-point expansion."]}, "run_times": {"this_property": ["r²SCAN+rVV10 finite-difference Γ-point phonons with their ground state (68 atoms, 18 k-points): 20 min on 16 vCPUs (Intel Xeon).", "r²SCAN DFPT permittivity and Born charges with their ground state (68 atoms, 18 k-points, further k-points of its own for the field's response): 32 s on 16 vCPUs (Intel Xeon).", "Together these used 5.6 vCPU-hours."]}}